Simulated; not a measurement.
{"formula": "Li2Fe3PtO8", "space_group": "R-3m", "property": "optical response and colour of a metal", "method": {"name": "r²SCAN+U (U = 2.5 eV on Fe)", "program": "dft", "known_error": "In our tests on 21 metals, its reflectance near 633 nm missed the measured one by 4 percentage points in the median, but by 19 to 28 in copper, TiN and AuAl₂, and in an earlier test by 38 in VN."}, "notes": ["The spectrum is that of independent particles, without local fields or spin–orbit coupling. The free electrons' damping isn't calculated, but taken as 0.1 eV. The transitions between bands are smeared by 0.1 eV, and their lifetimes, which would smooth peaks and dips, are left out.", "A reflectance is a flat surface's at normal incidence, and the colour is that of its mirror reflection in daylight. They and ε are means over polarisations. The film is free-standing and has that mean ε, and the sunlight is AM1.5G. The sphere is far smaller than the wavelength, and a value for a range is a mean over photon energy. The dip is the lowest clear local minimum from 390 to 750 nm, and its place is only rough.", "These are the figures of the magnetic order that is given, and can change much with that order. The plasma energy and colour can be far off if the moments are false.", "The lowest plasmon is taken as the first energy at which ε₁ rises through zero with an ε₂ under 2, or under 5 if that zero is sharp.", "The remaining notes are on the crystal's structure and ground state.", "r²SCAN+U can choose the wrong magnetic order, or give one to a crystal that really has none."], "caution": "The crystal's structure or ground state is in some doubt; see the notes after the results.", "values": {"unscreened_plasma_energy_of_free_electrons_eV": 1.49, "polarisation_of_plasmon_and_onset": "none, as they are those of the mean ε", "lowest_plasmon_eV": null, "interband_onset_eV": null, "reflectance_percent": {"450 nm": 18, "550 nm": 18, "633 nm": 18, "650 nm": 17}, "permittivity_at_633_nm": {"ε1": 5.9, "ε2": 0.91}, "dip_in_reflectance": {"wavelength_nm": 510, "reflectance_percent": 15}, "interband_ε2": {"0.5 eV": 8.6, "0.75 eV": 3.3, "1 eV": 2.1, "1.25 eV": 0.86, "1.5 eV": 0.44, "2 eV": 1.1, "3 eV": 2.0, "5 eV": 6.8}, "colour_CIELAB": {"L*": 49, "a*": 4, "b*": 1, "C*": 4}, "sunlight_absorbed_by_an_opaque_piece_percent": 82, "daylight_through_a_10_nm_film_percent": 78, "width_of_hyperbolic_range_eV": 0.0, "absorption_of_a_small_sphere_in_water_um2_per_um3": {"400 to 700 nm": 5.3, "700 to 1350 nm": 4.1}, "mean_interband_ε2_from_800_to_2500_nm": 2.3}, "structure": {"cell": {"a": 5.921, "c": 14.806}, "sites": [["Li", "6c", 0, 0, 0.3691], ["Fe", "9d", 0.5, 0, 0.5], ["Pt", "3a", 0, 0, 0], ["O", "6c", 0, 0, 0.2345], ["O", "18h", 0.1521, 0.8479, 0.0858]], "relaxed_in": "r²SCAN+U (U = 2.5 eV on Fe)", "starting_structure": "a calculated one, made by putting other elements into a structure from the Materials Project or the Crystallography Open Database and relaxing it with the learned potential PET-OMat"}, "ground_state": {"method": "r²SCAN+U", "program": "dft", "energy_above_hull_meV_per_atom": 32, "magnetic_order": "ferromagnetic", "kind_of_order_is_decided_in_this_method": false}, "notes_on_the_results": {"notes": ["The mean ε₁ first rises through zero at 0.85 eV, but with an ε₂ of 3.3 that is too damped to count as a plasmon. With such a loss a zero counts only if its width is under a fifth of its energy, and this one's width is more than that energy. The mean ε has no plasmon up to 24 eV.", "Up to 8 eV, the mean ε₂ of the transitions between bands has local peaks of 2.6 at 2.2 eV, 3.5 at 4.0 eV and 10 at 5.4 eV. It is already over 1 at 0.3 eV, the lowest energy that is looked at, so no onset is given. But it falls under 1 higher up. Counting only energies below 5 eV, it stays there longest from 1.22 eV, and that stretch ends at 1.98 eV.", "Between 0.5 and 5 eV, a small sphere of it in water absorbs with its most prominent peak at 0.75 eV, where its cross-section for each volume is 19 μm² per μm³ and ε is −2.8 + 3.0i for the polarisation that absorbs most. The sphere's plasmon needs ε₁ near −3.5 and a small ε₂.", "From 7.02 eV to 7.78 eV, ε₁ is negative for one polarisation and positive for another, and that is the widest of several such stretches. But to count as hyperbolic it has to be larger in size than ε₂ in both, and no such range is 0.05 eV wide. Within that stretch it comes nearest at 7.60 eV, where ε is 0.50 + 2.1i across c and −0.38 + 2.5i along c.", "The remaining notes are on the crystal's structure and ground state.", "The magnetic order is undecided, since the lowest states are too close to rank with confidence.", "The ground state's Fermi level lies about 0.5 eV below a gap of about 1.1 eV, with 1 hole between them for every 14 atoms.", "The crystal comes out as a metal with its U, which suits insulators: a U favours moments, and an order of charges or orbitals that would open a gap can be missed."]}, "run_times": {"this_property": ["r²SCAN+U single point with independent-particle optics (14 atoms, 784 k-points, 138 bands, k·p interpolation between the k-points, spin-polarised): 2.9 min on 16 vCPUs (Intel Xeon)."]}}